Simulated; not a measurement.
{"formula": "BaSrAg3", "space_group": "Cmcm", "property": "electric field gradients and quadrupole couplings", "method": {"name": "r²SCAN", "program": "dft", "known_error": "In our tests on 74 crystals, 83 quadrupole couplings of various elements lay typically 10% from the measured ones, and within 25% four times in five, though small ones can be far off."}, "notes": ["The gradients are for atoms at rest. Vzz is the tensor's principal value of largest size. A coupling is the size of eQVzz/h, for the isotope's tabulated quadrupole moment Q (Stone, IAEA, INDC(NDS)-0833, 2021). A site's number counts its element's sites in the structure's order."], "caution": "Some of these results are doubtful; see the notes after them.", "values": {"sites": {"Ba": {"Vzz_1e21_V_per_m2": -0.89, "asymmetry": 0.83, "Vzz_axis": "along a", "isotope": "137Ba", "quadrupole_coupling_size_MHz": 5.09, "highest_NQR_line_MHz": 2.82}, "Sr": {"Vzz_1e21_V_per_m2": -0.37, "asymmetry": 0.83, "isotope": "87Sr", "quadrupole_coupling_size_MHz": 2.72, "highest_NQR_line_MHz": 0.427}, "Ag1": {"Vzz_1e21_V_per_m2": 8.71, "asymmetry": 0.11}, "Ag2": {"Vzz_1e21_V_per_m2": 9.11, "asymmetry": 0.07}, "Ag3": {"Vzz_1e21_V_per_m2": 5.91, "asymmetry": 0.21}}}, "structure": {"cell": {"a": 4.395, "b": 29.095, "c": 4.79}, "sites": [["Ba", "4c", 0, 0.0726, 0.25], ["Sr", "4c", 0, 0.7958, 0.25], ["Ag", "4c", 0, 0.379, 0.25], ["Ag", "4c", 0, 0.4754, 0.25], ["Ag", "4c", 0, 0.6743, 0.25]], "relaxed_in": "r²SCAN", "starting_structure": "a calculated one from the Alexandria database"}, "ground_state": {"method": "r²SCAN", "program": "dft", "energy_above_hull_meV_per_atom": 7, "magnetic_order": "none"}, "notes_on_the_results": {"notes": ["At Ba, a coarser mesh of k-points changes the gradient by 7%.", "At Sr, Ag1, Ag2 and Ag3, a coarser mesh of k-points may change the gradient by up to a quarter, or by 0.04 × 10²¹ V/m² where it is small.", "Where the asymmetry is near 1, Vzz's sign and axis say little."]}, "run_times": {"this_property": ["r²SCAN single point with electric field gradients, 2 runs (10 atoms): 21 s (630 k-points) and 34 s (1,440 k-points) on 16 vCPUs (AMD EPYC)."]}}